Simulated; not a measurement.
{"formula": "La6CuIn5", "space_group": "Cmmm", "property": "Bader charges", "method": {"name": "r²SCAN, with Bader's analysis of the density", "program": "our DFT code", "known_error": "In our tests on over 100 crystals, our DFT code's and VASP's mean charges of an element differed by 0.01 e in the median, and by about 0.3 e at most, in perchlorates, where our DFT code's match a calculation with all the electrons."}, "notes": ["Sites are numbered by element in the order of the structure's list, and are given only where an element's atoms differ by 0.05 e or more.", "A Bader charge is not an oxidation state: in a salt it's usually smaller, and in an alloy it also counts how the atoms share the space.", "Our own script averages the atoms' charges, and gives any maximum of the density on a bond between two like atoms of a non-metal or metalloid to those atoms.", "Electrons between the atoms, as in an electride, count as an atom's unless the density has a maximum there."], "values": {"mean_charges_e": {"La": 1.21, "Cu": -1.07, "In": -1.24}, "charges_of_unlike_sites_e": {"In1": -1.33, "In2": -1.29, "In3": -1.14}, "mean_basin_volumes_Å3": {"La": 26.2, "Cu": 26.9, "In": 35.6}}, "structure": {"cell": {"a": 5.537, "b": 16.631, "c": 7.859}, "sites": [["La", "4k", 0, 0, 0.238], ["La", "8n", 0, 0.3396, 0.2427], ["Cu", "2b", 0.5, 0, 0], ["In", "2c", 0.5, 0, 0.5], ["In", "4i", 0, 0.1678, 0], ["In", "4j", 0, 0.1695, 0.5]], "relaxed_in": "r²SCAN", "starting_structure": "a calculated one from the Alexandria database"}, "ground_state": {"method": "r²SCAN", "program": "our DFT code", "energy_above_hull_meV_per_atom": 58, "magnetic_order": "none"}, "run_times": {"this_property": ["Our DFT code, r²SCAN single point with Bader charges (12 atoms, 300 k-points): 17 s on 16 vCPUs (AMD EPYC)."]}}